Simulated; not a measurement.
{"formula": "RbBSe3", "space_group": "P2_1/c", "property": "point defect", "of": {"defect": "F on Se's site", "site": ["Se", "4e", 0.0353, 0.6921, 0.8633]}, "method": {"name": "r²SCAN+rVV10 supercell at one k-point, searched from several starting structures in PBEsol, corrected for its size, and set against HSE06's band edges", "program": "VASP 6.6.1, with our DFT code for the band edges and the permittivity, and pydefect 0.10.1 for the correction"}, "notes": ["Charges from +1 to −1 were calculated, in a supercell of 60 atoms whose images lie 10.6 Å apart. There, at one mean-value k-point, away from Γ, VASP relaxed 14 defect structures with PBEsol, and then, with r²SCAN+rVV10, the best at each charge that the defect held. A relaxation stops, often at its first step in the second functional, once it is predicted to gain under 4 meV more in the first or 8 meV in the second, and that gain is counted. One that runs out of steps may have up to 50 meV left. The size correction (after Kumagai and Oba) uses a static permittivity of 6.1 to 9.7 by axis. Of three sites it is on the one that is lowest at a charge of +1, by 0.37 and 0.40 eV in PBEsol. Its other charges were started only there, and on another site its levels may differ.", "The remaining notes are on the crystal's structure and ground state.", "The gap in r²SCAN+rVV10 is typically 20 to 30% too narrow, by our tests."], "caution": "Some of these results are doubtful; see the notes after them.", "values": {"host_band_gap_eV": 2.5, "stable_charges": [1, 0, -1], "transition_levels": [{"charges": "+1/0", "above_valence_band_eV": 0.91, "below_conduction_band_eV": 1.59}, {"charges": "0/-1", "above_valence_band_eV": 0.92, "below_conduction_band_eV": 1.58}], "formation_energy_with_fermi_level_at_valence_band_top_eV": {"+1": 0.65, "0": 1.56, "-1": 2.48}, "formation_energy_with_fermi_level_in_mid_gap_eV": 1.23, "growth_for_these_energies": {"favours_the_defect": "most", "chemical_potentials_from_elements_at_0_K_eV": {"F": -4.28, "Se": -0.24}, "in_equilibrium_with": ["solid Rb₃BSe₃ (structure by analogy)", "solid Rb₄B₉Se₉ from the Materials Project", "solid RbBF₄ from the Materials Project"]}, "unpaired_electrons": {"+1": 0, "0": 1, "-1": 0}, "capture_of_a_carrier": {"charge_before": 0, "captures": "electron", "zero_phonon_line_eV": 1.58, "relaxation_energy_eV": 0.79, "mean_phonon_energy_meV": 31, "huang_rhys_factor": 25.3, "classical_barrier_to_nonradiative_capture_eV": 0.19, "emission_peak_if_radiative_eV": 0.78, "emission_width_at_300_K_eV": 0.5}}, "structure": {"cell": {"a": 7.211, "b": 12.312, "c": 6.169, "beta": 105.11}, "sites": [["Rb", "4e", 0.2437, 0.0764, 0.2948], ["B", "4e", 0.1982, 0.7294, 0.1789], ["Se", "4e", 0.0353, 0.6921, 0.8633], ["Se", "4e", 0.2969, 0.5872, 0.3384], ["Se", "4e", 0.4427, 0.6805, 0.6767]], "relaxed_in": "r²SCAN+rVV10", "starting_structure": "a measured one from the Crystallography Open Database"}, "ground_state": {"method": "r²SCAN+rVV10", "program": "our DFT code", "energy_above_hull_meV_per_atom": 0, "magnetic_order": "none"}, "notes_on_the_results": {"notes": ["Aligned by the mean electrostatic potential, HSE06's valence-band top lies 0.33 eV below r²SCAN+rVV10's, and its conduction-band bottom 0.34 eV above r²SCAN+rVV10's, whose gap is 1.82 eV with the supercell's settings. Unless it is said below, a deep level stays put while those edges move, so its depth changes by that edge's shift.", "At a charge of +1, it has 1 B at 1.39 Å, where Se had 2 B at 2.05 to 2.07 Å (of which 1 B is now 3.03 Å away), and lies 0.6 Å off the site. At a charge of 0, with one unpaired electron and 87% of the atoms' spin on two Se, it has 1 B at 1.41 Å, where Se had 2 B at 2.05 to 2.07 Å (of which 1 B is now 3.45 Å away), and lies 0.7 Å off the site, and one B atom has moved 0.9 Å away from the defect's site. At a charge of −1, it has 1 B at 1.41 Å, where Se had 2 B at 2.05 to 2.07 Å (of which 1 B is now 3.54 Å away), and lies 0.8 Å off the site, and one Se atom has moved 1.0 Å towards the defect's site.", "At a charge of 0 the defect can capture an electron from the conduction-band bottom, which frees 1.58 eV. The atoms then move, by 5.8 amu^½ Å in mass-weighted distance, and give 0.79 eV to phonons, so the emission peaks at 0.78 eV. Of that relaxation, 0.11 eV is the correction for the cell's size, mostly for the ions' polarisation beyond it. The motion and its forces are only those within the cell. By the forces that set off that motion, the phonons' mean energy is 31 meV, and so the Huang–Rhys factor is 25. That makes the band 0.37 eV wide at half its height in the cold, and 0.50 eV at 300 K. The two states' parabolas cross 0.19 eV up, which is the classical barrier to capture without light. Any error in HSE06's gap passes into these energies. Stiff modes rule the phonons' mean energy, so the Huang–Rhys factor is a lower bound. The electron is taken from its band's edge, though by this method it first traps itself in this crystal, by 0.83 eV, which would lower the zero-phonon line by as much. In our tests in GaN, this method's emission peaks were 0.15 to 0.9 eV too low.", "F₂ is taken as no richer than at 1000 K and 1 bar, and all else is at 0 K. With the Fermi level less than 0.02 eV below the conduction-band bottom its energy is below zero, so it would form until it had pushed the Fermi level back.", "The charge 0 is stable by only 0.01 eV, which is within this method's error, so it may not be stable at all. Only the nearest neighbours are listed, so longer bonds may be left out. HSE06 often makes so wide a gap too narrow, by a few tenths of an eV or, in the widest, by over 2 eV, so levels may lie further from one edge or both than is given, and one just inside the true gap may be missed. The edges' error also passes into the formation energies of charged states, and of those with a shallow or localised carrier."], "on_the_method": {"known_error": "Twenty donors' levels were 0.15 eV from measured ones on average, but the seven deeper than 0.1 eV were 0.4 off and the worst 1.4; formation energies were 0.5 eV off for Schottky and Frenkel pairs, nearly all in halides, and a like calculation of neutral oxygen vacancies was 0.8 eV off."}}, "run_times": {"this_property": ["Our DFT code, r²SCAN single point (20 atoms, 18 k-points): 28 s on 4 vCPUs (AMD EPYC).", "Our DFT code, r²SCAN single point (20 atoms, 90 k-points): 13 s on 16 vCPUs (AMD EPYC).", "Our DFT code, r²SCAN single point with band energies, 3 runs (20 atoms, 18 k-points): from 12 s (bands at 24 k-points) to 17 s (bands at 60 k-points) on 16 vCPUs (AMD EPYC), summing to 42 s.", "Our DFT code, r²SCAN single point with band energies (20 atoms, 18 k-points, bands at 12 k-points): 42 s on 4 vCPUs (AMD EPYC).", "Our DFT code, HSE06 single point with band energies (20 atoms, 18 k-points, bands at 4 k-points): 1.8 min on 32 vCPUs (AMD EPYC).", "Our DFT code, r²SCAN single point with band energies (20 atoms, 40 k-points, bands at 4 k-points): 18 s on 4 vCPUs (AMD EPYC).", "Our DFT code, r²SCAN DFPT Γ-point phonons, permittivity and Born charges with their ground state (20 atoms, 40 k-points, further k-points of its own for the field's response): 3.2 min on 16 vCPUs (Intel Xeon).", "pydefect, finite-size charge corrections, 14 runs: 2 to 3 s each on 4 vCPUs (AMD EPYC), summing to 29 s.", "Its runs, timed or not, include those on the perfect crystal, and any on an element, but not those behind its hull of competing phases."]}}